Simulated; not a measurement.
{"formula": "ZrPdSi3", "space_group": "P2/m", "property": "electric field gradients and quadrupole couplings", "method": {"name": "r²SCAN", "program": "our DFT code", "known_error": "In our tests on 74 crystals, 83 quadrupole couplings of various elements lay typically 10% from the measured ones, and within 25% four times in five, though small ones can be far off."}, "notes": ["The gradients are for atoms at rest. Vzz is the tensor's principal value of largest size. A coupling is the size of eQVzz/h, for the isotope's tabulated quadrupole moment Q (Stone, IAEA, INDC(NDS)-0833, 2021). A site's number counts its element's sites in the structure's order.", "The gradient at Pd is what is left of large parts that cancel. In our repeats of gradients over 0.3 × 10²¹ V/m² that passed our other checks, our DFT code's and VASP's sizes differed by over a quarter at 3 of 36 sites of Pd and 12 of 55 of Pt."], "caution": "Some of these results are doubtful; see the notes after them.", "structure": {"cell": {"a": 4.103, "b": 3.806, "c": 10.743, "beta": 99.98}, "sites": [["Zr", "2m", 0.1883, 0, 0.3577], ["Pd", "2n", 0.3546, 0.5, 0.7717], ["Si", "2m", 0.4522, 0, 0.1042], ["Si", "2n", 0.073, 0.5, 0.1114], ["Si", "2n", 0.2749, 0.5, 0.5535]], "relaxed_in": "r²SCAN", "starting_structure": "a calculated one from the Alexandria database"}, "values": {"sites": {"Zr": {"Vzz_1e21_V_per_m2": -2.11, "asymmetry": 0.73, "isotope": "91Zr", "quadrupole_coupling_size_MHz": 8.98, "highest_NQR_line_MHz": 2.49}, "Pd": {"Vzz_1e21_V_per_m2": 3.3, "asymmetry": 0.88, "Vzz_axis": "towards a neighbouring Si", "isotope": "105Pd", "quadrupole_coupling_size_MHz": 52.6, "highest_NQR_line_MHz": 14.2}, "Si1": {"Vzz_1e21_V_per_m2": 2.47, "asymmetry": 0.47}, "Si2": {"Vzz_1e21_V_per_m2": -2.45, "asymmetry": 0.17}, "Si3": {"Vzz_1e21_V_per_m2": 3.01, "asymmetry": 0.82}}}, "ground_state": {"method": "r²SCAN", "program": "our DFT code", "energy_above_hull_meV_per_atom": 98, "magnetic_order": "none"}, "notes_on_the_results": {"notes": ["By Löwdin's projections, Pd's d orbitals hold 9.22 electrons, and dxy + dx²−y² − (dxz + dyz)/2 − dz² is 0.00, with z along the axis of Vzz. These counts move charge from anions to cations, so they compare only between sites with like neighbours, and to about 0.03 electron. A positive imbalance makes Vzz more positive, but uneven p orbitals, which aren't counted, often outweigh it.", "At Zr, Si1, Si2 and Si3, a coarser mesh of k-points may change the gradient by up to a quarter, or by 0.04 × 10²¹ V/m² where it is small.", "Where the asymmetry is near 1, Vzz's sign and axis say little."]}, "run_times": {"this_property": ["Our DFT code, r²SCAN single point with electric field gradients, 2 runs (10 atoms): 27 s (1,170 k-points) and 44 s (2,520 k-points) on 16 vCPUs (Intel Xeon).", "Our DFT code, r²SCAN single point (10 atoms, 528 k-points): 9 s on 16 vCPUs (AMD EPYC).", "Together these used 21 vCPU-minutes."]}}